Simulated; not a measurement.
{"reaction": "[Sb(H₃SiO₄)(OH)₂] + H₄SiO₄ ⇌ [Sb(H₃SiO₄)₂(OH)(H₂O)]", "what": "Exchange of hydroxide, oxide or water for H₄SiO₄, to give Sb(III) with 2 × silicate, at a net charge of 0", "ligand": {"name": "silicate", "as_a_neutral_molecule": "H₄SiO₄", "SMILES_without_its_movable_protons,_and_with_its_donors_numbered": "[O-:1][Si]([O-:2])([O-:3])[O-:4]"}, "about": "An equilibrium in water at 25 °C and infinite dilution, of the sort that decides what wet etches, cleans and polishes dissolve and keep in solution. A complex here has one central atom, and is given in its lowest form found, with whatever number of bound waters that has. Ions and ligands are crossed to fill series, so many of these species would really precipitate, polymerise or react further, or form too slowly to be seen, and none of that is considered.", "series": ["Exchange of hydroxide, oxide or water for H₄SiO₄, to give M(III) with 2 × silicate, at a net charge of 0", "Exchange of hydroxide, oxide or water for L, with a charge of 0, to give Sb(III) with 2 × L, at a net charge of 0", "Exchange of hydroxide, oxide or water for H₄SiO₄, to give Sb(III) with n × silicate, at a net charge of 0", "Exchange of hydroxide, oxide or water for H₄SiO₄, to give Sb(III) with 2 × silicate, at a net charge of q"], "method": {"solvent": "There are two models of the water, both inside a continuum. The fuller one gives each solute 12 explicit outer waters, beyond any that are bound to its centre. The other has no outer waters. The continuum has no hydrogen bonds, and hydrates small or highly charged ions too weakly, so without outer waters a reaction that neutralises charge is often too favourable by many powers of ten.", "structures": "The learned potential OrbMol-v2, with a cheap continuum and corrections from DFT, searched the number of bound waters, the donors, the protons' places, the shape and the conformation. The lowest forms were then relaxed in B3LYP-D4 by PySCF, in C-PCM water with SMD's radii, with def2-SVP on H to F, def2-TZVP on heavier atoms (less the main groups' f functions), and diffuse functions on N, chalcogens and halogens. They were ranked by their free energy in ωB97M-V, the main method, less 8 kJ/mol for each bound water, which is our estimate of its gain from outer waters. The lowest was given outer waters, as were any close second and any likely form with one or two more bound waters, which may last only among outer ones. The lowest of those was then taken, by that method and the potential's vibrations, or by DFT's own where those were in doubt. It's used in every method. The model with no outer waters uses the form from which that cluster was begun, which needn't be its own lowest. Except under its clusters, a species is described below as it is with no outer waters.", "outer_waters": "The learned potential searched about 250 arrangements of the outer waters on that form, and B3LYP-D4 relaxed the whole of the likeliest cluster in which the solute keeps its protons and ligands. Its vibrations are from one-sided differences of DFT's forces, less the potential's estimate of their anharmonic error. A solute X has the chemical potential of X(H₂O)₁₂, less that of (H₂O)₁₂ at a twelfth of the liquid's concentration. One minimum so stands for the liquid's many arrangements. Bound waters may come off as it relaxes, which leaves more than 12 outer ones, and those further ones are subtracted at water's own chemical potential. The solute's conformation isn't searched again among the waters, so it may keep an inner hydrogen bond that they would really open. A free ligand, or an ion with only water's ligands, usually has the mean of two or three independent searches. Any CCSD(T) value with outer waters is ωB97M-V's, plus what CCSD(T) changes in the reaction without them, in which each proton is for this counted as H₃O⁺ less H₂O. There is none if a species has another form among the waters.", "free_energies": "All methods share the terms for nuclear motion: a rigid rotor with B3LYP-D4's unscaled harmonic vibrations, from differences of its forces, with Grimme's free-rotor entropy for modes under about 100 cm⁻¹. Small imaginary wavenumbers, which waters' nearly free turns often give, count as real. The terms include the spin's multiplicity and the symmetry number, which for a complex and its clusters is that of its donors on the nearest ideal polyhedron, halved if it's chiral and its ligand isn't. A linear complex has the whole molecule's, if that is larger. Other forms, conformers and orbital degeneracy aren't counted. Solutes are at 1 mol/L, and water is the pure liquid.", "energies": "Final energies are single points by PySCF, in the def2-TZVPD basis with density fitting, in SMD's continuum of water at 25 °C, with SMD18's radii for Br and I and at least 2 Å for each metal. Elements past Kr have def2's scalar-relativistic core potentials, and there is no other relativity, no spin–orbit coupling and no counterpoise correction. The second continuum is C-PCM, with 1.2 times the van der Waals radii (1.32 Å for H, and at least 2.4 Å for metals) and no surface tensions. The values in a vacuum are on the same structures. There most ions with two or more negative charges don't bind their last electrons, which only the basis holds in. CCSD(T) is a composite estimate of its basis limit in a vacuum, with ωB97M-V's solvation energy added: Hartree–Fock in quadruple zeta, MP2's correlation extrapolated from triple and quadruple zeta (both by PySCF), and Psi4's DLPNO-CCSD(T) less its local MP2 in triple zeta, with its normal cut-offs, but for a tight one on pairs and looser ones on triples. The bases are jun-cc-pV(n+d)Z for H, B to F and Al to Cl, cc-pwCVnZ for the d block, and aug-cc-pwCVnZ less its highest diffuse shell for the heavier p block, with core potentials from Cu on. The d block's outer cores and the heavier p block's d shells are correlated, and other cores are frozen. On 14 small reactions of ours, the local approximation was 0.014 eV (0.6% of their mean size) from canonical CCSD(T) on average, and at most 0.04 eV (3%), and bound every complex a little too weakly.", "water": "With outer waters, a water molecule's chemical potential is the step from (H₂O)₁₂ to (H₂O)₁₃, by the means of about 16 searches of each. Without them, it's that of one molecule in the continuum, at 55.34 mol/L.", "properties": "Charges, spins and Wiberg's bond orders are of ωB97M-V's orbitals in SMD, in intrinsic atomic orbitals that are built on the free atoms' Hartree–Fock orbitals. The frontier levels are that calculation's too, where the lowest empty one is often a diffuse state, and the dipole is about the centre of mass.", "tests": "Of 464 species that were searched again with twice the starts, 13 came out over 14 kJ/mol lower with outer waters, which is 2.5 powers of ten in a constant, and 13 as much higher. The largest fall was 25 kJ/mol. Of 925 searches of outer waters on ions that had several, 1 ended over 25 kJ/mol above their middle one, or the lower of two. Such a stray is left out, but wouldn't be noticed in a complex with a ligand, which nearly always has only one. In 189 reactions with no outer waters, ωB97M-V/def2-QZVPPD was 2.9 kJ/mol from the main method on average (4.2% of their free energies' mean size). In 189 reactions with no outer waters, ωB97M-V by Psi4 was 0.9 kJ/mol from the main method on average (1.3% of their free energies' mean size).", "runs": "The runs below include those on rival forms, whose warnings needn't apply to the forms that are used."}, "results": [{"model": "with 12 outer waters", "equation": "[Sb(H₃SiO₄)(OH)₂] + H₄SiO₄ ⇌ [Sb(H₃SiO₄)₂(OH)(H₂O)]", "known_error": "We found too few measured constants of this sort to check it. As a rough guide, this is the check of our binding constants. Against 553 binding constants that were measured, or follow from measured constants, ωB97M-V's values with 12 outer waters were 2.5 powers of ten off on average (50% of their mean size), with a mean error of +1.8.", "scatter": "Independent searches of one solute's outer waters scatter by about 6 kJ/mol, which here is a standard deviation of about 1.5 in the value.", "log₁₀ K of exchange": {"ωB97M-V": 1.0, "PBE0-D3(BJ)": -0.9, "r²SCAN-D4": -0.9, "CCSD(T)": -0.4}, "agreement": "The 4 methods differ in sign, and span 1.9, or 190% of ωB97M-V's value. They share the structures and the model of the water, whose errors aren't in that spread."}, {"model": "with no outer waters", "equation": "[Sb(H₃SiO₄)(OH)₂] + H₄SiO₄ ⇌ [Sb(H₃SiO₄)₂(OH)(H₂O)]", "known_error": "We found too few measured constants of this sort to check it. As a rough guide, this is the check of our binding constants. Against 553 binding constants that were measured, or follow from measured constants, ωB97M-V's values with no outer waters were 9.3 powers of ten off on average (185% of their mean size), with a mean error of +9.3.", "log₁₀ K of exchange": {"ωB97M-V": -0.6, "PBE0-D3(BJ)": -0.4, "r²SCAN-D4": -0.3, "LC-ωPBE-D3(BJ)": -0.3, "CCSD(T)": -2.0}, "agreement": "The 5 methods agree in sign, and span 1.7. They share the structures and the model of the water, whose errors aren't in that spread.", "in_another_continuum": {"ωB97M-V in C-PCM": 1.6}}], "free_energy's_parts_kJ_per_mol": {"ωB97M-V energy in a vacuum": -99.2, "ωB97M-V SMD solvation": 47.9, "B3LYP-D4 nuclear motion, with spin and symmetry": 54.8, "total with no outer waters": 3.5, "ωB97M-V change to the model with outer waters": -9.0, "total with 12 outer waters": -5.5}, "species": [{"species": "[Sb(H₃SiO₄)(OH)₂]", "spin": "singlet", "coordination_number": 3, "shape": "trigonal pyramidal", "bonds_to_the_centre": [{"donor": "O of H₃SiO₄", "B3LYP-D4_lengths_Å": [2.02], "ωB97M-V_bond_orders": [0.65]}, {"donor": "OH", "B3LYP-D4_lengths_Å": [2.021, 2.024], "ωB97M-V_bond_orders": [0.7, 0.7]}], "ωB97M-V_charges_e": {"Sb": 1.68, "H₃SiO₄": -0.69, "OH, on average": -0.49}, "the_ligands'_movable_protons_are_on": {"O": 3}, "most_positive_proton": {"on": "O", "ωB97M-V_charge_e": 0.425, "B3LYP-D4_bond_length_Å": 0.969}, "ωB97M-V_levels_eV": {"highest filled": -10.394, "lowest empty": 0.668}, "ωB97M-V_dipole_D": 11.89, "ωB97M-V_SMD_solvation_energy_kJ_per_mol": -142.5, "CCSD_T1_diagnostic": 0.0149, "B3LYP-D4_zero_point_energy_kJ_per_mol": 194.8, "symmetry_number": 1, "searched": {"relaxations by the learned potential": 660, "constitutions ranked by DFT": 36, "forms that DFT began to relax": 16}, "other_forms": [{"form": "[Sb(H₃SiO₄)(OH)₂(H₂O)]", "spin": "singlet", "shape": "seesaw", "donors": {"O of H₃SiO₄": 1, "H₂O": 1, "OH": 2}, "the_ligands'_movable_protons_are_on": {"O": 3}, "free_energy_above_it_with_no_outer_waters_kJ_per_mol": {"ωB97M-V": 9.9, "PBE0-D3(BJ)": 10.8, "r²SCAN-D4": 8.3, "LC-ωPBE-D3(BJ)": 12.3}}], "forms_compared_with_outer_waters": {"about": "Each is from its own search, and as DFT left it. Their free energies are by ωB97M-V and B3LYP-D4's vibrations, since the learned potential's were in doubt here.", "forms": [{"form": "[Sb(H₃SiO₄)(OH)₂]", "spin": "singlet", "shape": "trigonal pyramidal", "donors": {"O of H₃SiO₄": 1, "OH": 2}, "the_ligands'_movable_protons_are_on": {"O": 3}, "free_energy_kJ_per_mol": 0}, {"form": "[Sb(H₃SiO₄)(OH)₂(H₂O)]", "spin": "singlet", "shape": "seesaw", "donors": {"O of H₃SiO₄": 1, "H₂O": 1, "OH": 2}, "the_ligands'_movable_protons_are_on": {"O": 3}, "free_energy_kJ_per_mol": 13}]}, "its_clusters_with_outer_waters": [{"hydrogen_bonds_given_to_the_outer_waters": 4, "hydrogen_bonds_taken_from_them": 5, "ωB97M-V_charge_on_them_e": 0.05, "B3LYP-D4_bonds_to_the_centre_Å": {"O of H₃SiO₄": [1.998], "OH": [2.021, 2.034]}, "ωB97M-V_chemical_potential_less_that_with_no_outer_waters_kJ_per_mol": 3.0}]}, {"species": "H₄SiO₄", "spin": "singlet", "the_ligands'_movable_protons_are_on": {"O": 4}, "most_positive_proton": {"on": "O", "ωB97M-V_charge_e": 0.428, "B3LYP-D4_bond_length_Å": 0.969}, "ωB97M-V_most_negative_donor's_charge_e": -0.92, "ωB97M-V_levels_eV": {"highest filled": -11.719, "lowest empty": 0.585}, "ωB97M-V_dipole_D": 0.04, "ωB97M-V_SMD_solvation_energy_kJ_per_mol": -61.8, "CCSD_T1_diagnostic": 0.011, "B3LYP-D4_zero_point_energy_kJ_per_mol": 146.7, "symmetry_number": 2, "searched": {"relaxations by the learned potential": 176, "constitutions ranked by DFT": 1, "forms that DFT began to relax": 5}, "its_clusters_with_outer_waters": [{"hydrogen_bonds_given_to_the_outer_waters": 4, "hydrogen_bonds_taken_from_them": 5, "ωB97M-V_charge_on_them_e": 0.13, "ωB97M-V_chemical_potential_less_that_with_no_outer_waters_kJ_per_mol": 3.9}, {"hydrogen_bonds_given_to_the_outer_waters": 4, "hydrogen_bonds_taken_from_them": 5, "ωB97M-V_charge_on_them_e": 0.13, "ωB97M-V_chemical_potential_less_that_with_no_outer_waters_kJ_per_mol": 3.7}, {"hydrogen_bonds_given_to_the_outer_waters": 4, "hydrogen_bonds_taken_from_them": 5, "ωB97M-V_charge_on_them_e": 0.12, "ωB97M-V_chemical_potential_less_that_with_no_outer_waters_kJ_per_mol": 6.5}]}, {"species": "[Sb(H₃SiO₄)₂(OH)(H₂O)]", "spin": "singlet", "coordination_number": 4, "shape": "seesaw", "opposite_each_other": ["H₂O and O of H₃SiO₄"], "bonds_to_the_centre": [{"donor": "O of H₃SiO₄", "B3LYP-D4_lengths_Å": [2.02, 2.047], "ωB97M-V_bond_orders": [0.62, 0.59]}, {"donor": "OH", "B3LYP-D4_lengths_Å": [2.034], "ωB97M-V_bond_orders": [0.67]}, {"donor": "H₂O", "B3LYP-D4_lengths_Å": [2.63], "ωB97M-V_bond_orders": [0.16]}], "ωB97M-V_charges_e": {"Sb": 1.67, "H₃SiO₄, on average": -0.62, "OH": -0.49, "H₂O": 0.05}, "the_ligands'_movable_protons_are_on": {"O": 6}, "most_positive_proton": {"on": "O", "ωB97M-V_charge_e": 0.429, "B3LYP-D4_bond_length_Å": 0.969}, "ωB97M-V_levels_eV": {"highest filled": -10.34, "lowest empty": 0.595}, "ωB97M-V_dipole_D": 11.33, "ωB97M-V_SMD_solvation_energy_kJ_per_mol": -156.4, "CCSD_T1_diagnostic": 0.0133, "B3LYP-D4_zero_point_energy_kJ_per_mol": 350.8, "symmetry_number": 0.5, "searched": {"relaxations by the learned potential": 308, "constitutions ranked by DFT": 17, "forms that DFT began to relax": 9}, "other_forms": [{"form": "[Sb(H₃SiO₄)₂(OH)]", "spin": "singlet", "shape": "trigonal pyramidal", "donors": {"O of H₃SiO₄": 2, "OH": 1}, "the_ligands'_movable_protons_are_on": {"O": 6}, "free_energy_above_it_with_no_outer_waters_kJ_per_mol": {"ωB97M-V": -3.0, "PBE0-D3(BJ)": -4.1, "r²SCAN-D4": 0.2, "LC-ωPBE-D3(BJ)": -5.5}}, {"form": "[Sb(H₃SiO₄)₂(OH)(H₂O)₂]", "spin": "singlet", "shape": "square pyramidal", "donors": {"O of H₃SiO₄": 2, "H₂O": 2, "OH": 1}, "the_ligands'_movable_protons_are_on": {"O": 6}, "free_energy_above_it_with_no_outer_waters_kJ_per_mol": {"ωB97M-V": 14.4, "PBE0-D3(BJ)": 16.7, "r²SCAN-D4": 14.3, "LC-ωPBE-D3(BJ)": 18.4}}], "B3LYP-D4_harmonic_wavenumbers_cm⁻¹": "28 47 61 74 110 127 136 151 171 175 182 198 202 219 233 239 251 255 262 309 315 326 328 336 368 391 396 403 440 470 486 516 679 710 765 784 788 807 820 832 852 870 892 908 923 937 950 982 1070 1140 1583 3367 3460 3499 3779 3802 3808 3811 3811 3815", "B3LYP-D4_atoms_Å": "Sb 0.000 0.000 0.000; O -1.565 -0.032 -1.277; Si -2.544 0.960 -2.088; O -3.751 1.565 -1.170; O -1.556 2.143 -2.690; O -3.346 0.205 -3.302; O -1.268 -0.528 1.517; Si -2.665 0.086 2.048; O -2.608 0.054 3.685; O -4.002 -0.766 1.626; O -2.855 1.617 1.446; O -0.308 1.911 0.623; O 0.979 1.269 -2.084; H -1.924 2.854 -3.235; H -1.985 2.028 1.212; H -3.552 1.685 -0.212; H -4.273 -0.772 0.695; H 1.634 1.938 -1.827; H -3.403 0.294 4.185; H -2.832 -0.131 -4.052; H 0.208 1.771 -2.434; H 0.093 2.570 0.032", "its_clusters_with_outer_waters": [{"hydrogen_bonds_given_to_the_outer_waters": 6, "hydrogen_bonds_taken_from_them": 5, "ωB97M-V_charge_on_them_e": 0.21, "B3LYP-D4_bonds_to_the_centre_Å": {"O of H₃SiO₄": [2.01, 2.027], "OH": [2.041], "H₂O": [2.7]}, "ωB97M-V_chemical_potential_less_that_with_no_outer_waters_kJ_per_mol": -1.3}], "the_first_cluster's_B3LYP-D4_atoms_Å": "Sb 0.000 0.000 0.000; O -1.444 -0.283 -1.370; Si -2.405 0.586 -2.337; O -3.733 1.150 -1.560; O -1.507 1.806 -2.972; O -3.018 -0.351 -3.534; O -1.321 -0.388 1.487; Si -2.940 -0.464 1.631; O -3.327 -0.791 3.186; O -3.571 -1.666 0.727; O -3.634 0.949 1.119; O -0.379 1.987 0.270; O 1.031 1.079 -2.250; H -1.922 2.707 -3.061; H -3.494 1.745 1.697; H -3.684 1.222 -0.570; H -4.291 -1.465 0.077; H 1.649 1.788 -1.946; H -3.141 -0.113 3.886; H -2.354 -0.730 -4.179; H 0.229 1.535 -2.594; H 0.311 2.512 -0.171; O -3.007 1.181 5.010; H -3.077 1.916 4.353; H -2.118 1.264 5.387; O -5.246 3.382 -3.750; H -5.240 2.463 -4.121; H -5.671 3.927 -4.429; O -0.535 3.417 2.610; H -0.420 2.817 1.834; H -0.524 4.315 2.208; O 2.639 3.043 -1.208; H 2.291 3.937 -1.354; H 2.693 2.958 -0.243; O -2.294 4.008 -0.271; H -1.734 3.211 -0.154; H -2.445 4.091 -1.236; O -5.239 0.802 -4.696; H -4.441 0.340 -4.344; H -5.145 0.766 -5.660; O -2.770 4.150 -3.030; H -2.457 4.875 -3.591; H -3.692 3.929 -3.338; O 1.130 -1.278 -3.640; H 1.940 -1.347 -4.167; H 1.202 -0.417 -3.165; O -0.872 5.804 1.190; H -1.386 5.243 0.553; H -0.103 6.117 0.692; O -1.149 -1.355 -5.140; H -0.297 -1.310 -4.634; H -1.008 -0.803 -5.924; O -3.148 2.922 2.905; H -2.187 3.181 2.810; H -3.654 3.748 2.886; O -5.486 -0.996 -1.098; H -5.514 -1.610 -1.847; H -5.011 -0.206 -1.435"}], "run_times": ["a search by a learned potential (OrbMol-v2, with a cheap continuum), with single points by B3LYP-D4 in C-PCM water in PySCF (16 atoms): 144 s on 16 vCPUs (AMD EPYC).", "relaxation of the likeliest forms by B3LYP-D4 in C-PCM water, in PySCF, 3 runs (13 to 16 atoms): 183 to 391 s each on 8 vCPUs (AMD EPYC, Intel Xeon).", "a search by a learned potential (OrbMol-v2, with a cheap continuum), with single points and forces by B3LYP-D4 in C-PCM water in PySCF, 3 runs (19 to 25 atoms): 178 to 598 s each on 16 vCPUs (AMD EPYC).", "a search by a learned potential (OrbMol-v2, with a cheap continuum), with single points by B3LYP-D4 in C-PCM water in PySCF, 2 runs (3 to 9 atoms): 18 to 60 s each on 8 vCPUs (AMD EPYC).", "relaxation of the likeliest forms by B3LYP-D4 in C-PCM water, in PySCF, 2 runs (3 to 9 atoms): 17 to 154 s each on 4 vCPUs (AMD EPYC).", "vibrations by B3LYP-D4 in C-PCM water, in PySCF, 2 runs (3 to 9 atoms): 5 to 172 s each on 4 vCPUs (AMD EPYC).", "def2-TZVPD single points in PySCF, in four functionals in SMD water, and in ωB97M-V also in C-PCM and a vacuum, 13 runs (3 to 19 atoms): 11 to 672 s each on 4 vCPUs (AMD EPYC, Intel Xeon).", "vibrations by B3LYP-D4 in C-PCM water, in PySCF, 5 runs (13 to 25 atoms): 151 to 1,439 s each on 16 vCPUs (AMD EPYC, Intel Xeon).", "a search for forms with more bound waters by a learned potential (OrbMol-v2, with a cheap continuum), with single points by B3LYP-D4 in C-PCM water in PySCF (19 atoms): 59 s on 8 vCPUs (AMD EPYC).", "a search of outer waters by a learned potential (OrbMol-v2, with a cheap continuum), 8 runs (45 to 61 atoms): 722 to 1,178 s each on 32 vCPUs (AMD EPYC, Intel Xeon).", "relaxation with outer waters by B3LYP-D4 in C-PCM water, in PySCF, 6 runs (45 to 55 atoms): 342 to 1,240 s each on 16 vCPUs (AMD EPYC).", "def2-TZVPD single points in PySCF, in three functionals in SMD water, 5 runs (45 to 52 atoms): 561 to 1,302 s each on 16 vCPUs (AMD EPYC, Intel Xeon).", "def2-TZVPD single points in PySCF, in three functionals in SMD water, 3 runs (55 to 61 atoms): 811 to 1,188 s each on 32 vCPUs (AMD EPYC, Intel Xeon).", "vibrations with outer waters by B3LYP-D4 in C-PCM water, in PySCF, 13 runs (45 to 58 atoms): 1,294 to 4,128 s each on 32 vCPUs (AMD EPYC, Intel Xeon).", "relaxation of the likeliest forms by B3LYP-D4 in C-PCM water, in PySCF (25 atoms): 842 s on 16 vCPUs (AMD EPYC).", "def2-TZVPD single points in PySCF, in four functionals in SMD water, and in ωB97M-V also in C-PCM and a vacuum, 3 runs (22 to 25 atoms): 487 to 883 s each on 8 vCPUs (AMD EPYC, Intel Xeon).", "relaxation with outer waters by B3LYP-D4 in C-PCM water, in PySCF, 2 runs (58 to 61 atoms): 1,471 to 1,746 s each on 32 vCPUs (AMD EPYC)."]}